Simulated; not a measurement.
{"guest": "H", "face": "ZrSi₂(021)", "about": "H in place of Si, from the face inwards. That bears on whether it gathers at the face of a growing film of ZrSi2, or is buried in it. The face was cut from the crystal with a = 3.70, b = 14.79, c = 3.67 Å, with Si outermost.", "method": "Plane-wave PAW DFT in VASP 6.6.1, with its usual datasets at 450 eV. rev-vdW-DF2 made the structures, from the proposals of the learned potential PET-MAD. RPBE, BEEF-vdW and r²SCAN+rVV10 are single points on those, with all lengths scaled to each one's own lattice. The face is an ideal one, in a small cell with no other defect, and energies are electronic unless they say otherwise. The slab is Zr16Si32, 12.2 Å thick with its lowest 16 atoms held, in a cell of 0.61 nm² by 25.7 Å. Its k-mesh is 3×3 for structures and 4×5 shifted for energies, which are extrapolated from a Gaussian smearing of 0.2 eV, and have a dipole correction. The slab's runs have no spin, and each state was tested for a magnet from one start in rev-vdW-DF2. Against rev-vdW-DF2's, lengths are +0.7% in RPBE, +0.0% in BEEF-vdW, -0.2% in r²SCAN+rVV10. The guest is counted from ½ H2, in the gas, and the atom that it replaces from solid Si, which needn't be in equilibrium with this compound.", "search": "One Si atom was replaced in each of 4 of its planes, which belong to 2 unlike sublattices. Energies are compared within each. At each site, PET-MAD relaxed 32 starts up to 1.5 Å off the site, and DFT the lowest one or two that stayed within 2.4 Å of it and left the other atoms on theirs. Any structure in which whole planes of the film had slid was set aside, even if lower, since these values are for the unfaulted film. The guest may be lower between the atoms, on top of the face, or where a neighbour has filled the site, none of which is sought here, and nor is any barrier.", "known_errors": ["Our check against measurements, mostly quoted ones, had only lone atoms in pure metals, with no halogen and only two on a lattice site. It added the interstitials' zero-point energies. For the deepest H's energy against the enthalpy of solution in the bulk, in 14 cases (H), rev-vdW-DF2 was off by a mean 0.11 eV (24% of their mean size), and by 21% in the changes between them, which met our mark. The first figure is 42% in RPBE, 52% in BEEF-vdW and 23% in r²SCAN+rVV10. For the face's state against the deepest, beside the enthalpy of segregation, in 15 cases (C, S, Si and H), rev-vdW-DF2 was off by a mean 0.29 eV (23% of their mean size), and by 56% in the changes between them, which missed our mark. The first figure is 25% in RPBE, 25% in BEEF-vdW and 30% in r²SCAN+rVV10. Those on a lattice site were off by 0.70 eV (50%) and 0.75 eV (79%), against measurements that we had marked beforehand as weak.", "In random samples, the differences between a case's states and tops moved by a mean 0.01 eV (1% of their mean size) and at most 0.10 eV, in 174 cases, with two more k-points each way in rev-vdW-DF2. Lone atoms' formation energies then moved by a mean 0.01 eV (1% of their mean size) and at most 0.14 eV, in 171 cases. The Bader charges' grid wasn't tested.", "Our DFT code, a second code with its own datasets, differed on the energies between states and tops by a mean 0.02 eV (1% of their mean size) and at most 0.14 eV, in 122 cases, and in r²SCAN+rVV10 by a mean 0.02 eV (1% of their mean size) and at most 0.15 eV, in 122 cases. It didn't repeat the formation energies.", "On lattice sites, a larger slab moved those differences in rev-vdW-DF2 by a mean 0.11 eV (13% of their mean size) and at most 0.53 eV, in 18 cases, and the formation energies by a mean 0.09 eV (5% of their mean size) and at most 0.59 eV, in 20 cases.", "Between the atoms, a larger slab moved those differences in rev-vdW-DF2 by a mean 0.08 eV (4% of their mean size) and at most 0.37 eV, in 9 cases, and the formation energies by a mean 0.05 eV (4% of their mean size) and at most 0.20 eV, in 9 cases.", "With three times the starts, on the same potential, 1 of 119 states and 1 of 15 tops were new or over 0.05 eV lower."], "sites": [{"site_under_the_outermost_atoms_Å": 0.0, "sublattice": "A", "the_guest_lies": "at the side of the vacancy, whose own cost these energies include", "formation_energy_eV": {"rev-vdW-DF2": -0.04, "RPBE": 0.02, "BEEF-vdW": 0.0, "r²SCAN+rVV10": -0.18, "range": "0.20 eV, of values near zero", "signs": "too near zero to tell"}, "energy_over_that_at_5.6_Å_eV": {"rev-vdW-DF2": -1.63, "RPBE": -1.58, "BEEF-vdW": -1.71, "r²SCAN+rVV10": -1.7, "range": "0.13 eV, 8% of their mean size", "signs": "agree"}, "in_rev-vdW-DF2": {"move_off_the_site_Å": 1.81, "height_over_the_clean_face's_outermost_atoms_Å": 0.01, "nearest_neighbours_Å": {"Zr": [2.07, 2.07]}, "bader_charge_e": -0.54, "largest_move_of_a_film_atom_Å": 0.19, "it_and_its_neighbours_Å": "H 0.00 0.00 0.01; Zr 0.40 -1.72 -1.06; Zr -0.39 1.74 -1.05"}}, {"site_under_the_outermost_atoms_Å": 0.4, "sublattice": "B", "the_guest_lies": "at the side of the vacancy, whose own cost these energies include", "formation_energy_eV": {"rev-vdW-DF2": 0.63, "RPBE": 0.66, "BEEF-vdW": 0.69, "r²SCAN+rVV10": 0.54, "range": "0.15 eV, 24% of their mean size", "signs": "agree"}, "energy_over_that_at_5.3_Å_eV": {"rev-vdW-DF2": -1.56, "RPBE": -1.5, "BEEF-vdW": -1.58, "r²SCAN+rVV10": -1.61, "range": "0.11 eV, 7% of their mean size", "signs": "agree"}, "in_rev-vdW-DF2": {"move_off_the_site_Å": 1.17, "height_over_the_clean_face's_outermost_atoms_Å": -0.87, "nearest_neighbours_Å": {"Zr": [2.11, 2.11], "Si": [2.54]}, "bader_charge_e": -0.5, "largest_move_of_a_film_atom_Å": 0.1, "it_and_its_neighbours_Å": "H 0.00 0.00 -0.87; Zr -1.33 1.58 -1.30; Zr -0.53 -2.00 -1.29; Si -0.74 -0.17 -3.29"}}, {"site_under_the_outermost_atoms_Å": 5.3, "sublattice": "B", "the_guest_lies": "at the side of the vacancy, whose own cost these energies include", "formation_energy_eV": {"rev-vdW-DF2": 2.19, "RPBE": 2.16, "BEEF-vdW": 2.26, "r²SCAN+rVV10": 2.15, "range": "0.11 eV, 5% of their mean size", "signs": "agree"}, "in_rev-vdW-DF2": {"move_off_the_site_Å": 1.08, "height_over_the_clean_face's_outermost_atoms_Å": -4.66, "nearest_neighbours_Å": {"Si": [1.66]}, "bader_charge_e": -0.56, "largest_move_of_a_film_atom_Å": 0.1, "it_and_its_neighbours_Å": "H 0.00 0.00 -4.66; Si -0.62 -1.15 -3.64"}}, {"site_under_the_outermost_atoms_Å": 5.6, "sublattice": "A", "the_guest_lies": "at the side of the vacancy, whose own cost these energies include", "formation_energy_eV": {"rev-vdW-DF2": 1.59, "RPBE": 1.6, "BEEF-vdW": 1.71, "r²SCAN+rVV10": 1.52, "range": "0.19 eV, 12% of their mean size", "signs": "agree"}, "in_rev-vdW-DF2": {"move_off_the_site_Å": 1.2, "height_over_the_clean_face's_outermost_atoms_Å": -5.58, "nearest_neighbours_Å": {"Zr": [2.1, 2.12, 2.21], "Si": [2.47, 2.52]}, "bader_charge_e": -0.51, "largest_move_of_a_film_atom_Å": 0.27, "it_and_its_neighbours_Å": "H 0.00 0.00 -5.58; Zr -0.16 0.65 -7.57; Zr -1.71 0.30 -4.37; Zr 1.72 1.03 -4.66; Si 2.10 -0.80 -6.62; Si 0.62 -1.13 -3.42"}}], "run_times": ["rev-vdW-DF2 single points on a crystal at several volumes in VASP, 2 runs (2 to 6 atoms): 395 to 877 s each on 16 vCPUs (AMD EPYC).", "RPBE single points on a crystal at several volumes in VASP, 2 runs (2 to 6 atoms): 23 to 248 s each on 16 vCPUs (AMD EPYC, Intel Xeon).", "BEEF-vdW single points on a crystal at several volumes in VASP, 2 runs (2 to 6 atoms): 395 to 932 s each on 16 vCPUs (AMD EPYC, Intel Xeon).", "r²SCAN+rVV10 single points on a crystal at several volumes in VASP, 2 runs (2 to 6 atoms): 367 to 2,069 s each on 16 vCPUs (AMD EPYC).", "a search with the learned potential PET-MAD, 5 runs (48 atoms): 36 to 60 s each on 16 vCPUs (AMD EPYC).", "rev-vdW-DF2 relaxation of a slab in VASP, with the learned potential PET-MAD choosing the steps, 9 runs (48 atoms): 374 to 646 s each on 16 vCPUs (AMD EPYC, Intel Xeon).", "rev-vdW-DF2 single point on a slab in VASP, with Bader's charges by critic2, 8 runs (48 atoms): 394 to 595 s each on 16 vCPUs (AMD EPYC, Intel Xeon).", "RPBE, BEEF-vdW and r²SCAN+rVV10 single points on a slab in VASP, 5 runs (48 atoms): 1,363 to 2,502 s each on 16 vCPUs (AMD EPYC, Intel Xeon).", "rev-vdW-DF2 test for spin in VASP, 5 runs (48 atoms): 724 to 3,520 s each on 16 vCPUs (AMD EPYC, Intel Xeon).", "rev-vdW-DF2 relaxation of a molecule, and its single points in four functionals, in VASP (2 atoms): 132 s on 16 vCPUs (AMD EPYC)."]}